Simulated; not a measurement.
{"formula": "LaAuInGa", "space_group": "F-43m", "property": "Mössbauer parameters", "of": {"nucleus": "197Au"}, "method": {"name": "r²SCAN", "program": "dft", "known_error": "In our tests on ten salts, and no alloy, its splittings missed the measured ones by 0.4 mm/s on average, and by as much where they were small."}, "notes": ["The parameters are for atoms at rest. They are calculated with harder PAW data than usual. Velocities are for the γ ray of 77.3 keV.", "The line was fitted to shifts from −1.47 to +2.45 mm/s, so one outside that range may be further off.", "The values leave out spin–orbit coupling."], "values": {"sites": {"Au": {"isomer_shift_mm_per_s": null, "quadrupole_splitting_mm_per_s": 0}}}, "structure": {"cell": {"a": 7.186}, "sites": [["La", "4a", 0, 0, 0], ["Au", "4c", 0.25, 0.25, 0.25], ["In", "4b", 0.5, 0.5, 0.5], ["Ga", "4d", 0.75, 0.75, 0.75]], "relaxed_in": "r²SCAN", "starting_structure": "a calculated one from the Alexandria database"}, "ground_state": {"method": "r²SCAN", "program": "dft", "energy_above_hull_meV_per_atom": 143, "magnetic_order": "none"}, "notes_on_the_results": {"notes": ["At Au the isomer shift comes out as +5.14 mm/s.", "By Löwdin's projections, Au's d orbitals hold 9.60 electrons. These counts move charge from anions to cations, so they compare only between sites with like neighbours, and to about 0.03 electron.", "The isomer shift is against a source in Pt, from the density at the nucleus by a straight line that is fitted to the measured shifts of 12 sites. It misses those by nearly a fifth of their range, so the shift isn't given as a value."]}, "run_times": {"this_property": ["r²SCAN single point with electric field gradients, 2 runs (4 atoms, 800 eV cutoff): 2.6 min (16×16×16 k-mesh) and 2.6 min (22×22×22 k-mesh) on 4 vCPUs (Intel Xeon).", "r²SCAN single point (4 atoms, 13×13×13 k-mesh): 37 s on 4 vCPUs (Intel Xeon).", "Together these used 23 vCPU-minutes."]}}